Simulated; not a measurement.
{"formula": "Sc5SeS4", "space_group": "R-3m", "property": "optical response and colour of a metal", "method": {"name": "r²SCAN", "program": "dft", "known_error": "In our tests on 21 metals, its reflectance near 633 nm missed the measured one by 4 percentage points in the median, but by 19 to 28 in copper, TiN and AuAl₂, and in an earlier test by 38 in VN."}, "notes": ["The spectrum is that of independent particles, without local fields or spin–orbit coupling. The free electrons' damping isn't calculated, but taken as 0.1 eV. The transitions between bands are smeared by 0.1 eV, and their lifetimes, which would smooth peaks and dips, are left out.", "A reflectance is a flat surface's at normal incidence, and the colour is that of its mirror reflection in daylight. They and ε are means over polarisations. The film is free-standing and has that mean ε, and the sunlight is AM1.5G. The sphere is far smaller than the wavelength, and a value for a range is a mean over photon energy. The dip is the lowest clear local minimum from 390 to 750 nm, and its place is only rough.", "The lowest plasmon is taken as the first energy at which ε₁ rises through zero with an ε₂ under 2, or under 5 if that zero is sharp. The strongest peak of energy loss can lie far higher."], "values": {"unscreened_plasma_energy_of_free_electrons_eV": 4.92, "least_unscreened_plasma_energy_over_polarisations_eV": 4.02, "polarisation_of_plasmon_and_onset": "across c", "lowest_plasmon_eV": 2.77, "interband_onset_eV": null, "width_of_clear_window_above_plasmon_eV": 0.52, "reflectance_percent": {"450 nm": 20, "550 nm": 60, "633 nm": 72, "650 nm": 75}, "permittivity_at_633_nm": {"ε1": -5.6, "ε2": 2.8}, "dip_in_reflectance": {"wavelength_nm": 420, "reflectance_percent": 3}, "interband_ε2": {"0.5 eV": 69, "0.75 eV": 24, "1 eV": 10, "1.25 eV": 5.8, "1.5 eV": 3.3, "2 eV": 2.5, "3 eV": 0.68, "5 eV": 5.1}, "plasmonic_quality_−ε1/ε2_at_633_nm": 2.0, "colour_CIELAB": {"L*": 82, "a*": -5, "b*": 44, "C*": 45}, "sunlight_absorbed_by_an_opaque_piece_percent": 30, "daylight_through_a_10_nm_film_percent": 74, "width_of_hyperbolic_range_eV": 0.0, "absorption_of_a_small_sphere_in_water_um2_per_um3": {"400 to 700 nm": 51, "700 to 1350 nm": 4.5}, "mean_interband_ε2_from_800_to_2500_nm": 17}, "structure": {"cell": {"a": 3.717, "c": 45.606}, "sites": [["Sc", "3a", 0, 0, 0], ["Sc", "6c", 0, 0, 0.2045], ["Sc", "6c", 0, 0, 0.3995], ["Se", "3b", 0, 0, 0.5], ["S", "6c", 0, 0, 0.098], ["S", "6c", 0, 0, 0.3006]], "relaxed_in": "r²SCAN", "starting_structure": "a calculated one from the Alexandria database"}, "ground_state": {"method": "r²SCAN", "program": "dft", "energy_above_hull_meV_per_atom": 33, "magnetic_order": "none"}, "notes_on_the_results": {"notes": ["The free electrons' plasma energy is 4.92 eV (5.3 across c and 4.0 along c). The plasmon is given for light polarised across c, where the crystal conducts best. With the transitions between bands, the lowest plasmon lies at 2.77 eV, where that polarisation's ε₁ rises through zero and ε₂, with the free electrons' part, is 1.1. By axis, the lowest plasmons are: 2.77 eV across c and 2.80 eV along c.", "Up to 8 eV, the mean ε₂ of the transitions between bands has a local peak of 8.1 at 5.7 eV. For light polarised across c, the ε₂ of the transitions between bands is already over 1 at 0.3 eV, the lowest energy that is looked at, so no onset is given. But it falls under 1 higher up. Counting only energies below 5 eV, it stays there longest from 2.74 eV, and that stretch ends at 3.28 eV. It stays under 1 from the plasmon up to 3.28 eV, which is a clear window of 0.52 eV.", "At 633 nm, depending on the polarisation, it reflects 74% across c and 69% along c, a contrast of 5 points.", "Between 0.5 and 5 eV, a small sphere of it in water absorbs with its most prominent peak at 2.29 eV, where its cross-section for each volume is 102 μm² per μm³ and ε is −2.9 + 2.0i for the polarisation that absorbs most. The sphere's plasmon needs ε₁ near −3.5 and a small ε₂."]}, "run_times": {"this_property": ["r²SCAN single point with independent-particle optics (10 atoms, 361 k-points, 79 empty bands): 28 min on 4 vCPUs (Intel Xeon)."]}}